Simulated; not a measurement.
{"formula": "CaAl2", "space_group": "Fd-3m", "property": "the elastic constants, and the bulk, shear and Young's moduli", "method": {"name": "small strains, starting from the crystal as relaxed in optB86b-vdW", "program": "VASP 6.6.1", "run_in": "optB86b-vdW", "as_run": ["VASP strained the relaxed crystal, in optB86b-vdW."], "in_general": "The cell is strained slightly along each independent direction, its atoms are relaxed, and the elastic constants are read from the stresses, in the ground state's own method and magnetic order. The moduli are Hill's means for a dense polycrystal at 0 K. They say how a perfect crystal gives at first, and nothing of when it yields or breaks. Our DFT code, VASP or ABINIT gives the forces and stresses, and our own scripts fit the constants to them. Outside our DFT code they also relax the atoms, and they correct VASP's stress for its cutoff."}, "notes": ["VASP strained the relaxed crystal, in optB86b-vdW."], "values": {"bulk_modulus_in_GPa": 59, "shear_modulus_in_GPa": 42, "Young's_modulus_in_GPa": 103}, "structure": {"origin_choice": 2, "cell": {"a": 7.96}, "sites": [["Ca", "8a", 0.125, 0.125, 0.125], ["Al", "16d", 0.5, 0.5, 0.5]], "relaxed_in": "optB86b-vdW", "starting_structure": "a measured one from the Crystallography Open Database"}, "notes_on_the_results": {"notes": ["Elastic constants in GPa (atoms relaxed under strains of about 2%): C₁₁ = 117, C₁₂ = 30.0, C₄₄ = 41.8.", "A polycrystal, by Hill's mean: bulk modulus 59.1 GPa, shear modulus 42.5 GPa, Young's modulus 103 GPa, Poisson's ratio 0.21."]}, "run_times": {"this_calculation": ["The learned potential PET-OMat, finite-difference Hessian to precondition DFT's relaxation, 2 runs (6 atoms): 8 to 9 s each on 4 vCPUs (AMD EPYC).", "VASP, optB86b-vdW relaxation in a fixed cell for the elastic constants, 2 runs (6 atoms, 12×12×12 k-mesh, 2 steps): 2.4 to 3.6 min each on 16 vCPUs.", "Together these used 97 vCPU-minutes."]}}